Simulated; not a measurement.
{"formula": "SrRh6As4", "space_group": "P-6m2", "property": "optical response and colour of a metal", "method": {"name": "r²SCAN", "program": "dft", "known_error": "In our tests on 21 metals, its reflectance near 633 nm missed the measured one by 4 percentage points in the median, but by 19 to 28 in copper, TiN and AuAl₂, and in an earlier test by 38 in VN."}, "notes": ["The spectrum is that of independent particles, without local fields or spin–orbit coupling. The free electrons' damping isn't calculated, but taken as 0.1 eV. The transitions between bands are smeared by 0.1 eV, and their lifetimes, which would smooth peaks and dips, are left out.", "A reflectance is a flat surface's at normal incidence, and the colour is that of its mirror reflection in daylight. They and ε are means over polarisations. The film is free-standing and has that mean ε, and the sunlight is AM1.5G. The sphere is far smaller than the wavelength, and a value for a range is a mean over photon energy.", "The lowest plasmon is taken as the first energy at which ε₁ rises through zero with an ε₂ under 2, or under 5 if that zero is sharp. The strongest peak of energy loss can lie far higher. Over 8 eV ε₁ often grazes zero, so the plasmon can be many eV wide, and another zero could have counted. Its energy hasn't been tested against measurement."], "structure": {"cell": {"a": 7.242, "c": 3.837}, "sites": [["Sr", "1a", 0, 0, 0], ["Rh", "3j", 0.5347, 0.4653, 0], ["Rh", "3k", 0.2022, 0.7978, 0.5], ["As", "1c", "1/3", "2/3", 0], ["As", "3k", 0.8092, 0.1908, 0.5]], "relaxed_in": "r²SCAN", "starting_structure": "a measured one from the Crystallography Open Database"}, "values": {"unscreened_plasma_energy_of_free_electrons_eV": 3.02, "polarisation_of_plasmon_and_onset": "none, as they are those of the mean ε", "lowest_plasmon_eV": 18.6, "interband_onset_eV": null, "reflectance_percent": {"450 nm": 52, "550 nm": 53, "633 nm": 50, "650 nm": 51}, "permittivity_at_633_nm": {"ε1": 6.5, "ε2": 21}, "interband_ε2": {"0.5 eV": 44, "0.75 eV": 36, "1 eV": 20, "1.25 eV": 20, "1.5 eV": 23, "2 eV": 21, "3 eV": 14, "5 eV": 7.6}, "colour_CIELAB": {"L*": 77, "a*": -3, "b*": 0, "C*": 3}, "sunlight_absorbed_by_an_opaque_piece_percent": 47, "daylight_through_a_10_nm_film_percent": 20, "width_of_hyperbolic_range_eV": 0.0, "absorption_of_a_small_sphere_in_water_um2_per_um3": {"400 to 700 nm": 13, "700 to 1350 nm": 4.7}, "mean_interband_ε2_from_800_to_2500_nm": 26}, "ground_state": {"method": "r²SCAN", "program": "dft", "energy_above_hull_meV_per_atom": 15, "magnetic_order": "none"}, "notes_on_the_results": {"notes": ["The DFT code found the electrons' ground state again for the spectrum, with its own PAW datasets, at the structure that an earlier build had relaxed. The spectrum's ε₁ includes, at each photon energy, the part from the empty bands above those that are summed, and from the atoms' cores where their datasets allow that.", "The mean ε₁ first rises through zero at 0.64 eV, but with an ε₂ of 41 that is too damped to count as a plasmon. The lowest zero that is sharp, or has little loss, is the plasmon at 18.60 eV.", "Up to 8 eV, the mean ε₂ of the transitions between bands has a local peak of 25 at 1.6 eV. It is already over 1 at 0.3 eV, the lowest energy that is looked at, so no onset is given. A clear window, in which it stays under 1 just above the plasmon, is looked for only where the plasmon lies under 5 eV.", "At 633 nm, depending on the polarisation, it reflects 52% across c and 48% along c, a contrast of 4 points.", "The absorption of a small sphere of it in water has no strong, clear peak between 0.5 and 5 eV, but rises to 55 μm² per μm³ by 5 eV. The sphere's plasmon needs ε₁ near −3.5 and a small ε₂.", "From 6.97 eV to 7.73 eV, ε₁ is negative for one polarisation and positive for another, and that is the widest of several such stretches. But to count as hyperbolic it has to be larger in size than ε₂ in both, and no such range is 0.05 eV wide. Within that stretch it comes nearest at 7.05 eV, where ε is 0.71 + 6.3i across c and −0.89 + 7.4i along c.", "ε₁ only grazes zero at the plasmon of 18.60 eV, so a small change in ε₁ would remove that crossing. At energies just above the plasmon it stays under 0.01, and it turns negative again at 18.66 eV. Its widest positive stretch after that is from 19.98 eV to 23.23 eV."]}, "run_times": {"this_property": ["r²SCAN single point with independent-particle optics (11 atoms, 396 k-points, 90 empty bands, k·p interpolation between the k-points): 31 s on 16 vCPUs (Intel Xeon)."]}}